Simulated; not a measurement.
{"formula": "CsCdI3", "space_group": "C2/m", "property": "orbital make-up of the electronic states", "method": {"name": "r²SCAN+rVV10, with Löwdin's projections of the states", "program": "our DFT code", "known_error": "In our tests on 61 crystals, our DFT code and VASP agreed within 0.05 eV on a centre and 1 point on a share nine times in ten, but another choice of orbitals often changes a share by 10 to 60% of itself, and typically moves a centre by 0.1 eV, or by 0.3 for an early metal's d and 0.7 for a metal's p."}, "notes": ["Our DFT code projects the states on free atoms' orbitals, made orthogonal by Löwdin's method, and our own script averages over energy, so counts and shares are approximate.", "A shell's centre is the mean energy of the middle 80% of its filled states, over all its element's atoms, and its marks are the means around their 10% and 90% points. Its count includes its share of the bonds, so a formally empty shell has one too.", "In our tests against measurement (in arXiv:1505.05245 and arXiv:2007.11150), r²SCAN put the d states of Zn and Cd 1.6 to 3.2 eV too high.", "Energies are from the valence-band top, and states are counted down to −17 eV. A shell may have gaps between its marks, so its centre is a mean and needn't be a level. Weight in a distant band can pull a mark far out, and the centre too.", "The shares of the highest filled and the lowest empty state are means over any states that are degenerate with them. Those within 0.3 eV can differ, since a flatter band nearby can outweigh that state.", "The empty d shell of Cs isn't projected on, so the other atoms' shares take in part of that weight.", "These states are calculated without spin–orbit coupling, which would split Cs 5p and I 5p.", "The remaining notes are on the crystal's structure and ground state.", "The gap of a halide in r²SCAN+rVV10 is typically 25 to 35% too narrow, by our tests.", "With spin–orbit coupling a gap in r²SCAN+rVV10 is usually too narrow, so it needn't be nearer the real one than the gap without."], "caution": "Some of these results are doubtful; see the notes after them.", "values": {"filled_shells": {"Cs 5p": {"electrons_per_atom": 6.0, "centre_eV": -7.35, "lower_mark_eV": -7.5, "upper_mark_eV": -7.3}, "Cd 4d": {"electrons_per_atom": 10.0, "centre_eV": -7.72, "lower_mark_eV": -7.8, "upper_mark_eV": -7.6}, "I 5p": {"electrons_per_atom": 5.6, "centre_eV": -1.15, "lower_mark_eV": -2.8, "upper_mark_eV": -0.3}}, "shares_within_0.3_eV_of_the_valence_band_top_percent": {"I 5p": 98, "Cd 4d": 1, "the rest": 1}, "shares_within_0.3_eV_of_the_conduction_band_bottom_percent": {"I 5p": 24, "the rest": 76}, "shares_of_the_highest_filled_state_percent": {"I 5p": 98, "Cd 4d": 1, "the rest": 1}, "shares_of_the_lowest_empty_state_percent": {"I 5p": 20, "the rest": 80}}, "structure": {"cell": {"a": 13.502, "b": 11.326, "c": 5.937, "beta": 89.73}, "sites": [["Cs", "4i", 0.1913, 0, 0.7621], ["Cd", "4g", 0, 0.3318, 0], ["I", "4i", 0.3881, 0, 0.2544], ["I", "8j", 0.1302, 0.2074, 0.2627]], "relaxed_in": "r²SCAN+rVV10", "starting_structure": "a calculated one from the Alexandria database"}, "ground_state": {"method": "r²SCAN+rVV10", "program": "our DFT code", "energy_above_hull_meV_per_atom": 16, "magnetic_order": "none"}, "notes_on_the_results": {"notes": ["The highest energy at which Cs 5p holds most of the states is −7.24 eV, and the next band begins 3.55 eV above that.", "The rest of the states lies in shells that aren't named, such as most elements' outer s, or in no orbital, as between the atoms. At the conduction-band bottom it is so large that the named shells are a poor description. Most metals' empty p shells aren't projected on, so their neighbours' counts and shares take in part of that weight.", "The remaining notes are on the crystal's structure and ground state.", "Another structure of this formula, one built by analogy in space group P6_3/mmc, lies 13 meV per atom below the crystal."]}, "run_times": {"this_property": ["Our DFT code, r²SCAN+rVV10 single point with density of states (10 atoms, 45 k-points, 490-point k-mesh for the density of states): 54 s on 16 vCPUs (Intel Xeon)."]}}